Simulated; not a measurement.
{"formula": "NdBO3", "space_group": "Pnma", "property": "relaxed structure and formation energy", "method": {"name": "r²SCAN", "program": "our DFT code", "known_error": "On compounds of trivalent lanthanides with 4f in the core in our tests, it missed measured volumes by 1.5% and five formation enthalpies by 0.1 eV per atom on average. Its competing phases and elements may have used any of our builds. Put on one zero, their energies agreed within 0.13 meV per atom in nine of ten, but about one magnetic run in fifty ended in another state."}, "notes": ["A learned potential took the relaxation's first steps, and DFT finished it. No distortion of lower symmetry was looked for, except any that an order of spins or orbitals brings, so the crystal may be unstable against one.", "The hull is built from a list of measured and predicted phases of these elements, in the same method. Most of those were relaxed by a learned potential and then loosely by DFT, which in a few left the potential's cell as it was.", "A label such as O1 counts that element's sites, in the structure's order.", "The formation energy is relative to double hcp Nd, α-rhombohedral B and O₂ molecules.", "Nd is calculated as trivalent, with its 4f electrons held in the core, so their moment and levels are left out. Its PAW file is pslibrary's, regenerated with an added f projector that was set by agreement with VASP.", "Holding 4f in the core leaves false steps in formation energy from one lanthanide to the next. In our tests against measurement, and relative to La₂O₃, the sesquioxides in plain r²SCAN are bound too weakly by 0.4 eV for each Pr, 0.25 for Nd and 0.1 for Sm, and too strongly by up to 0.1 for Tb to Er and 0.2 for Tm. Gd's and Lu's, with 4f in the valence, are 0.15 and 0.2 too weak on that scale. The steps are smaller in alloys. The energy above the hull mostly cancels these steps. A frozen 4f shell overstates the lanthanides' contraction. In our r²SCAN tests against measured cells, insulators' volumes were typically 2% too large with Pr or Nd and 1 to 2% too small with Dy to Tm, against 0.5% too large with Y, La or Lu.", "The gap in r²SCAN is usually too narrow, but the 4f levels that are left out, above all Pr's and Tb's, can really lie inside a wide gap, and make the real one narrower still."], "caution": "Some of these results are doubtful; see the notes after them.", "structure": {"cell": {"a": 5.744, "b": 5.048, "c": 8.1}, "sites": [["Nd", "4c", 0.2422, 0.25, 0.0848], ["B", "4c", 0.0832, 0.25, 0.7377], ["O", "4c", 0.099, 0.25, 0.5696], ["O", "8d", 0.0876, 0.0157, 0.8235]], "relaxed_in": "r²SCAN", "before_relaxation": {"source": "a measured one from the Crystallography Open Database", "space_group": "Pnma", "cell": {"a": 5.735, "b": 5.056, "c": 8.092}, "sites": [["Nd", "4c", 0.2421, 0.25, 0.0846], ["B", "4c", 0.0813, 0.25, 0.7379], ["O", "4c", 0.0977, 0.25, 0.5684], ["O", "8d", 0.0878, 0.0156, 0.8238]]}}, "values": {"formation_energy_eV_per_atom": -3.294, "energy_above_hull_meV_per_atom": 0, "band_gap_eV": 5.24, "gap_is_direct": true, "least_direct_gap_eV": 5.24, "density_g_per_cm3": 5.74, "volume_Å3_per_atom": 11.74, "magnetic_order_without_4f_moments": "none", "dimensions_of_bonding": 3, "is_polar": false, "nearest_neighbours_Å": {"B–O": 1.37, "Nd–O": 2.4}, "neighbours": {"Nd": "9 O at 2.40 to 2.69 Å", "B": "3 O at 1.37 Å", "O1": "1 B at 1.37 Å and 3 Nd (1 at 2.40 and 2 at 2.69 Å)", "O2": "1 B at 1.37 Å and 3 Nd (1 at 2.44, 1 at 2.55 and 1 at 2.58 Å)"}, "shortest_distances_of_other_pairs_Å": {"Nd–B": 2.96, "Nd–Nd": 3.93}, "lowest_mixture_of_other_formulas": [{"formula": "Nd2B4O9", "space_group": "P-1", "share_of_atoms": 0.75, "formation_energy_eV_per_atom": -3.077, "structure_is_by_analogy": true}, {"formula": "Nd2O3", "space_group": "Ia-3", "share_of_atoms": 0.25, "formation_energy_eV_per_atom": -3.616, "structure_is_from": "the Materials Project"}], "energy_above_that_mixture_meV_per_atom": -82}, "measured": ["Measured at an unlisted temperature: a = 5.735 Å, b = 5.056 Å and c = 8.092 Å (Zeitschrift für Naturforschung B 58, 375, 2003; COD 7209470). The relaxed volume is 0.1% larger. In the measured cell, the relaxed fractional coordinates put every atom within 0.02 Å of its measured place.", "Measured: volume 11.73 Å³/atom (diffraction)."], "notes_on_the_results": {"notes": ["Through its 9 O, Nd shares edges with 6 Nd and 3 B, and corners with 6 Nd and 3 B. Through its 3 O, B shares edges with 3 Nd, and corners with 3 Nd.", "Another structure of this formula, one built by analogy with a form of GdBO₃, in space group C2/c, lies 5 meV per atom above the crystal, which counts as a tie, and its volume is about 2% larger.", "The relaxed crystal is itself among the listed phases, one from the Materials Project, and the Materials Project or the COD lists a sample in its space group.", "No moments survive from a start with parallel spins.", "The band gap is direct, at a point near k = (0.3, 0, 0). Here k is in the reciprocal axes of the conventional cell."]}, "run_times": {"relaxation_and_ground_state": ["The learned potential PET-OMat, first guess at the structure, which DFT may not use (20 atoms): 14 s on 4 vCPUs (Intel Xeon).", "Our DFT code, r²SCAN single point, 2 runs (20 atoms): 14 s (36 k-points, spin-polarised) and 20 s (180 k-points) on 4 vCPUs (AMD EPYC).", "Our DFT code, r²SCAN relaxation (20 atoms, 36 k-points, 6 steps): 22 s on 4 vCPUs (AMD EPYC).", "Our DFT code, r²SCAN single point with band energies (20 atoms, 36 k-points, bands at 73 k-points): 9 s on 16 vCPUs (AMD EPYC).", "Our DFT code, r²SCAN single point with band energies (20 atoms, 36 k-points, bands at 34 k-points): 19 s on 4 vCPUs (AMD EPYC).", "Together these used 8.3 vCPU-minutes."]}}